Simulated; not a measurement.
{"formula": "Sc3IrGa5", "space_group": "P-62m", "property": "surface energy and work function", "of": {"face": "(1 0 -1 1)", "terminations": ["Ga, with Sc at 0.28 Å beneath it as cut", "Sc, with Ga at 0.53 Å beneath it as cut"]}, "method": {"name": "r²SCAN on a slab", "program": "dft", "known_error": "In our r²SCAN tests, work functions were 0.2 eV too low on average and up to 0.7 (37 faces of 16 crystals), and five elements' mean surface energies within 21% of measurement; compounds' are untested."}, "notes": ["The surface stress is rough: in our test on one face of a metal, it went from 0.8 to 1.9 N/m with the mesh and the thickness.", "The cut breaks 32.0 Sc–Ga (2.86 to 3.16 Å), 8.5 Sc–Sc (3.45 Å), 6.4 Ga–Ga (2.57 to 2.79 Å) and 6.4 Ir–Ga (2.61 Å) bonds per nm², for the two new faces together.", "The slab's two sides differ, so its energy and stress are their means, and any pair of numbers is in the order of the terminations.", "The slab is bare and stoichiometric. A learned potential (PET-OMat) chose its cut and starting positions, from which r²SCAN relaxed it, with its middle held. A reconstruction may have been missed, and no other thickness was tried.", "The values leave out spin–orbit coupling."], "values": {"mean_surface_energy_J_per_m2": 1.69, "work_function_eV": [3.85, 3.49], "mean_tensile_surface_stress_averaged_over_directions_N_per_m": 0.6, "outer_atoms_move_out_from_slab_middle_A": [{"Ga": -0.2}, {"Sc": -0.24}]}, "structure": {"cell": {"a": 6.633, "c": 4.1}, "sites": [["Sc", "3f", 0.416, 0, 0], ["Ir", "1a", 0, 0, 0], ["Ga", "2d", "1/3", "2/3", 0.5], ["Ga", "3g", 0.7574, 0, 0.5]], "relaxed_in": "r²SCAN", "starting_structure": "a guess, made by putting other elements into another crystal's structure, and relaxing or resizing it with learned potentials", "slab": {"atoms": 36, "thickness_A": 13.3, "surface_cell": {"a": 6.63, "b": 7.8, "gamma": 64.8}}}, "ground_state": {"method": "r²SCAN", "program": "dft", "energy_above_hull_meV_per_atom": 0, "magnetic_order": "none"}, "notes_on_the_results": {"notes": ["Another cut of this face gives 1.69 J/m², as the mean of its two sides."]}, "run_times": {"this_property": ["The learned potential PET-OMat, first guess at the structure, which DFT may not use (9 atoms): 10 s on 4 vCPUs (AMD EPYC).", "The learned potential PET-OMat, screening and relaxations of candidate slabs, 4 runs (at most 112 atoms): from 35 s (1 face) to 2.8 min (11 faces) on 16 vCPUs, summing to 4.9 min.", "r²SCAN relaxation in a fixed cell, 4 runs (cell with vacuum): from 13 s (27 atoms, 36 k-points, 5 steps) to 1.7 min (36 atoms, 30 k-points, 5 steps) on 16 vCPUs, summing to 4.0 min.", "r²SCAN single point, 5 runs: from 22 s (27 atoms, 81 k-points, cell with vacuum) to 5.1 min (72 atoms, 35 k-points, cell with vacuum) on 16 vCPUs (Intel Xeon), summing to 12 min.", "r²SCAN single point, 3 runs (9 atoms): from 48 s (1,296 k-points) to 3.4 min (1,260 k-points) on 4 vCPUs (Intel Xeon), summing to 7.3 min.", "Together these used 6.1 vCPU-hours.", "These runs were for 4 cuts of its faces together."]}}